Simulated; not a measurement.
{"formula": "SrPtAs", "space_group": "P-6m2", "property": "plasma frequency and Fermi velocity", "method": {"name": "r²SCAN", "program": "The DFT code and BoltzTraP2 26.3.1", "known_error": "In our tests on 28 metals, its plasma frequencies missed the measured ones by 13% in the median and were mostly too high, most of all in the magnets Fe and FeSn, at 1.7 and 2.6 times the measured."}, "notes": ["BoltzTraP2 interpolated the bands from 216 irreducible k-points. The sums over the Fermi surface are at 300 K, without spin–orbit coupling. The plasma frequency is Drude's, unscreened. All electrons are taken to have one mean free path λ, which isn't calculated. Correlations that make electrons heavier are left out."], "values": {"plasma_frequency_eV": 4.93, "rms_fermi_velocity_1e5_m_per_s": 6.8, "resistivity_times_mean_free_path_1e-16_ohm_m2": 15.2, "lowest_plasma_frequency_eV": 2.07, "highest_plasma_frequency_eV": 5.85, "resistivity_times_mean_free_path_along_best_axis_1e-16_ohm_m2": 11.5, "resistivity_times_mean_free_path_along_worst_axis_1e-16_ohm_m2": 43.3}, "structure": {"cell": {"a": 4.269, "c": 4.493}, "sites": [["Sr", "1a", 0, 0, 0], ["Pt", "1d", "1/3", "2/3", 0.5], ["As", "1f", "2/3", "1/3", 0.5]], "relaxed_in": "r²SCAN", "starting_structure": "a calculated one from the Alexandria database"}, "ground_state": {"method": "r²SCAN", "program": "dft", "energy_above_hull_meV_per_atom": 7, "magnetic_order": "none"}, "notes_on_the_results": {"notes": ["The plasma frequency is 5.85 eV in the ab plane and 2.07 along c, with a root mean square of 4.93. On their own k-mesh, these sums have 0.48 states per eV and atom at the Fermi level.", "The resistivity times λ is 11.5 × 10⁻¹⁶ Ω m² in the ab plane and 43.3 along c, with a harmonic mean of 15.2.", "The remaining notes are on the crystal's structure and ground state.", "The crystal lies 7 meV per atom above another structure of this formula, one from Alexandria in space group I4_1md."]}, "run_times": {"this_property": ["r²SCAN single point with band energies, 3 runs (3 atoms, 9×9×9 k-mesh): from 14 s (bands at 96 k-points) to 21 s (bands at 320 k-points) on 4 vCPUs (Intel Xeon), summing to 49 s.", "BoltzTraP2, band interpolation and Boltzmann transport, 2 runs (3 atoms, 2 bands): 9 s (96 irreducible k-points) and 9 s (216 irreducible k-points) on 4 vCPUs (AMD EPYC).", "Together these used 4.5 vCPU-minutes."]}}